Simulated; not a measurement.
{"formula": "Tl2Pu2HfSe6", "space_group": "C2/m", "property": "electric field gradients and quadrupole couplings", "method": {"name": "r²SCAN+rVV10", "program": "dft", "known_error": "In our tests on 74 crystals, none a known magnet or with a U, 83 quadrupole couplings lay typically 10% from the measured ones, but small ones can be far off, and in four salts with nearly degenerate d orbitals Fe's Mössbauer splittings were mostly 1.6 to 3 times too large."}, "notes": ["The gradients are for atoms at rest. Vzz is the tensor's principal value of largest size. A coupling is the size of eQVzz/h, for the isotope's tabulated quadrupole moment Q (Stone, IAEA, INDC(NDS)-0833, 2021). A site's number counts its element's sites in the structure's order.", "Spin–orbit coupling is left out, which can move the gradients at and beside Tl, Pu and Hf. In our tests it moved some heavy elements' by next to nothing, and Bi's in Bi₂Se₃ by over half.", "We haven't compared a gradient at Tl with measurement, so the known error doesn't cover it.", "The gradients are those of the magnetic state, whose order, uneven filling of the orbitals or slight distortion can give a site a gradient or an asymmetry that the structure's symmetry forbids. Where it makes a site's atoms differ, the largest is given. An NQR line leaves out the hyperfine field of that order, which would split it.", "The remaining notes are on the crystal's structure and ground state.", "A partly filled 5f shell has several states in r²SCAN, and a calculation can end in one that is up to 0.1 eV per atom above the lowest, with another gap and another ranking of the magnetic orders.", "r²SCAN puts the filled 5f levels of plutonium too high and the empty ones too low, so the real gap may be much wider than r²SCAN's.", "r²SCAN+rVV10 can choose the wrong magnetic order, or give one to a crystal that really has none."], "caution": "Some of these results are doubtful; see the notes after them.", "structure": {"cell": {"a": 7.175, "b": 12.236, "c": 7.987, "beta": 107.83}, "sites": [["Tl", "4g", 0, 0.1714, 0], ["Pu", "4h", 0, 0.3328, 0.5], ["Hf", "2c", 0, 0, 0.5], ["Se", "4i", 0.2378, 0, 0.2956], ["Se", "8j", 0.2265, 0.1544, 0.7037]], "relaxed_in": "r²SCAN+rVV10", "starting_structure": "a calculated one from the Alexandria database"}, "values": {"sites": {"Tl": {"Vzz_1e21_V_per_m2": -6.14, "asymmetry": 0.0}, "Pu": {"Vzz_1e21_V_per_m2": null}, "Hf": {"Vzz_1e21_V_per_m2": -2.31, "asymmetry": 0.92, "Vzz_axis": "at 69° to its shortest bond (to Se)", "isotope": "177Hf", "quadrupole_coupling_size_MHz": 188, "highest_NQR_line_MHz": 36.7}, "Se1": {"Vzz_1e21_V_per_m2": 3.13, "asymmetry": 0.22}, "Se2": {"Vzz_1e21_V_per_m2": -5.11, "asymmetry": 0.95}}}, "ground_state": {"method": "r²SCAN+rVV10", "program": "dft", "energy_above_hull_meV_per_atom": 28, "magnetic_order": "ferromagnetic", "kind_of_order_is_decided_in_this_method": false}, "notes_on_the_results": {"notes": ["In 10²¹ V/m², Vzz comes out as +14.0 (asymmetry 0.27) at Pu. That isn't given as a value, since the f shell may be partly filled, and this calculation can't be relied on for which of its orbitals are filled.", "Where the asymmetry is near 1, Vzz's sign and axis say little.", "The remaining notes are on the crystal's structure and ground state.", "The ground state's moments on plutonium are the spins alone, without the orbital moments that spin–orbit coupling brings. The real moments on plutonium, and their order, may be quite different, or they may vanish.", "The magnetic order is undecided, since the lowest states are too close to rank with confidence."]}, "run_times": {"this_property": ["r²SCAN+rVV10 single point with electric field gradients (11 atoms, 192 k-points, spin-polarised): 3.6 min on 16 vCPUs (Intel Xeon)."]}}